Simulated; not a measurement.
{"formula": "NaTiO(AsO4)", "space_group": "P2_1/c", "property": "lattice thermal conductivity", "of": {"temperature_K": 600}, "method": {"name": "the phonons' Boltzmann equation with three-phonon, four-phonon and isotope scattering, and wave-like tunnelling between branches, on forces from r²SCAN", "program": "The DFT code, phono3py 4.13 and FourPhonon 1.3, with our own scripts for the force constants", "known_error": "In our tests near 300 K, some in PBEsol, crystals that were too anharmonic for this method or had imaginary modes came out at 0.3 to 4 times the measured value."}, "notes": ["The crystal is taken as perfectly ordered, and any mixing of its elements on one kind of site, as in a solid solution, would usually lower the conductivity, and greatly if their masses differ widely.", "An element's sites are numbered in the order in which the structure lists them.", "Wavevectors q are in the reciprocal axes of the conventional cell.", "The remaining notes are on the crystal's structure and ground state.", "In a wide-gap oxide of Ti, V, Nb, Ta, Mo or W, the gap in r²SCAN is typically 0 to 15% below the measured edge of absorption, by our tests."], "caution": "Some of these results are doubtful; see the notes after them.", "values": {"conductivity_W_per_m_K": null}, "structure": {"cell": {"a": 6.716, "b": 8.779, "c": 7.192, "beta": 114.54}, "sites": [["Na", "4e", 0.2474, 0.075, 0.2367], ["Ti", "4e", 0.2523, 0.7434, 0.9829], ["As", "4e", 0.2495, 0.0678, 0.7486], ["O", "4e", 0.0563, 0.1827, 0.5813], ["O", "4e", 0.1507, 0.5408, 0.3858], ["O", "4e", 0.2502, 0.6856, 0.7511], ["O", "4e", 0.3562, 0.5381, 0.1162], ["O", "4e", 0.4355, 0.1878, 0.913]], "relaxed_in": "r²SCAN", "starting_structure": "a calculated one from the Materials Project"}, "ground_state": {"method": "r²SCAN", "program": "dft", "energy_above_hull_meV_per_atom": 0, "magnetic_order": "none"}, "notes_on_the_results": {"notes": ["The conductivity isn't settled, since at 600 K the calculated widths of its phonons are on average 8.4% of their frequencies, and we trust this perturbation theory only up to 8%. Without four-phonon scattering, whose calculated rates are unsure once they are so high, the mean width would be 5.4%. The fitted force constants give no imaginary phonon.", "The solution itself came to 1.86 W/(m K), as a mean over directions. That and the figures below may be far off, and count as no values. In our tests, crystals that were too anharmonic mostly came out at 0.4 to 0.9 times their measured conductivities, but CuI at 4 times. The force constants were fitted to the forces in 70 randomly displaced supercells, with Born charges found by perturbation theory with r²SCAN.", "By direction, the solution came to 1.74 W/(m K) along a, 1.82 along b and 1.88 along c, and its principal values are 1.68, 1.82 and 2.09. The lowest lies 21° from a.", "The heat capacity is 3.13 MJ/(m³ K). In displacements as large as classical thermal motion's, the cubic forces are 22% of the harmonic ones. The strongest bonds set that figure, which says little of a loosely held atom. Over all the modes, most of which carry little heat, the phonons' widths are on average 8.4% of their frequencies, and would be 5.4% without four-phonon scattering. Four-phonon collisions make 24% of the scattering of those that carry the heat.", "Half of the heat is carried by phonons below 71 cm⁻¹, and nine tenths below 665, in a spectrum that reaches 953 and whose widest gap runs from 533 to 607. Half is carried by free paths of over 3.4 nm, in modes that hold 0.91% of the heat capacity. Half is carried by phonons that are faster than 3.2 km/s, and half by those that live longer than 0.99 ps. These medians follow whichever modes still carry the heat, so more scattering can raise them.", "By frequency, in steps of 100 cm⁻¹ from zero, the shares of the heat are 57, 12, 7, 4, 4, 1, 8 and 6%, with 1% above 800. By branch, counted from the lowest at each wavevector, the first 6 carry 22, 18, 15, 1, 0 and 0%, and the other 90 together 43%.", "These are the 8 modes with the largest shares of the heat on this mesh of 175 wavevectors, each with its number of equivalent wavevectors, its frequency, speed and lifetime, and their joint share: branch 3 at q = (0, 1/5, 0), ×2, 56 cm⁻¹, 7.1 km/s, 3.0 ps, 3.2%; branch 3 at q = (0, 0, 1/5), ×2, 64 cm⁻¹, 5.6 km/s, 3.4 ps, 2.8%; branch 1 at q = (0, 1/5, 0), ×2, 21 cm⁻¹, 2.9 km/s, 15 ps, 2.7%; branch 1 at q = (0, 0, 1/5), ×2, 32 cm⁻¹, 3.3 km/s, 8.8 ps, 2.5%; branch 1 at q = (0, 1/5, 1/5), ×4, 48 cm⁻¹, 3.7 km/s, 4.2 ps, 2.4%; branch 2 at q = (0, 1/5, 0), ×2, 30 cm⁻¹, 3.7 km/s, 7.7 ps, 2.2%; branch 2 at q = (1/7, 0, 0), ×2, 29 cm⁻¹, 3.8 km/s, 7.2 ps, 2.2%; branch 2 at q = (0, 1/5, 1/5), ×4, 51 cm⁻¹, 3.9 km/s, 3.0 ps, 1.9%. The modes nearest Γ also stand for the longer waves that the mesh misses, so their shares, and those of the lowest frequencies, depend on the mesh. The four-phonon rates are sampled at random, so the lifetime and share of a mode that is scattered mostly that way can be far off.", "It would be 20% higher without four-phonon scattering, the same with one isotope of each element, and the same by relaxation times, which treat every collision as resisting the flow. Tunnelling between modes gives 49% of it, or 0.91 W/(m K), which is left out of the shares of the heat above. Our own correction for the longest sound waves, which phono3py's mesh samples poorly, gives 8% of the conductivity. In grains of 100 nm, whose walls scatter every phonon, it is 1.78 W/(m K), or 96% as much. That includes 0.91 W/(m K) of tunnelling, which was calculated again with the walls' scattering added to the modes' widths. Of the heat in those grains, tunnelling aside, half is carried below 81 cm⁻¹ and nine tenths below 669, and the lowest three branches carry 51%. With tunnelling, the conductivity within such a grain is 1.67 W/(m K) along a, 1.71 along b and 1.82 along c. Tunnelling isn't calculated again for the mean values without four-phonon scattering and with one isotope of each element, but is held at 0.91 W/(m K).", "By the fitted force constants, the lowest optical mode at Γ is 75 cm⁻¹, with 69% of its kinetic energy on O (25% on O5 and 22% on O1) and 21% on As; and the lowest mode of the waves that double the cell, at q = (0, 1/2, 0), is 55 cm⁻¹, moving the atoms mostly along c, with 35% of its kinetic energy on O, 26% on As, 20% on Na and 20% on Ti. A mode can be low because its atoms are heavy, so these shares needn't show which atom is held most loosely.", "At 600 K its phonons are strongly damped. Heat then also shifts their frequencies, which is left out, and can change the value by a third or more.", "A separate calculation of its harmonic spectrum, by frozen waves, found no imaginary mode at its own wavevectors."]}, "run_times": {"this_property": ["Drawing of randomly displaced supercells: 5 s on 4 vCPUs (AMD EPYC).", "r²SCAN single point, 72 runs: from 8 s (96 atoms, 4 k-points) to 68 s (160 atoms, 6 k-points) on 16 vCPUs, summing to 30 min.", "r²SCAN single point, 2 runs (96 atoms, 2 k-points): 18 to 29 s each on 4 vCPUs (Intel Xeon).", "r²SCAN DFPT permittivity and Born charges with their ground state (32 atoms, 24 k-points, further k-points of its own for the field's response): 66 s on 16 vCPUs (Intel Xeon).", "phono3py and FourPhonon, phonon Boltzmann transport with three-phonon scattering and randomly sampled four-phonon processes, after a fit of force constants to given forces (32 atoms, 175 three-phonon q-points): 19 min on 16 vCPUs (AMD EPYC).", "Together these used 13 vCPU-hours."]}}